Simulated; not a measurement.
{"step": "CH3CH2OH* → CH3CHOH* + H*", "covered_by": "I*, 6 in the cell, or 5.3 a nm²", "face": "Mo(110)", "about": "Part of a network of reactions for the thermal atomic layer deposition of Mo on itself. The slab was cut from the crystal at rev-vdW-DF2's lattice (a = 3.149 Å), and is 6.7 Å thick, with its lowest 50% of atoms held. In rev-vdW-DF2's tests of this slab with Cl, CO and an adatom, a finer k-mesh than the energies' moved an energy of adsorption by up to 0.03 eV (1.5%), a wider cell (where the site was the same) by 0.02 eV (0.8%), and more held layers by 0.02 eV (0.9%), where the percentages are of those energies' mean size. ", "method": "Plane-wave PAW DFT in our DFT code. rev-vdW-DF2 made the structures and vibrations, from starts that learned potentials proposed, and r²SCAN+rVV10, optB88-vdW and RPBE are single points on those structures. optB88-vdW is close kin to rev-vdW-DF2, so their agreement shows little. RPBE has no dispersion, so it binds large fragments too weakly, to the slab and to each other. A star marks what is adsorbed. Energies are electronic, with no zero-point energy unless they say so. PET-MAD ran with D3 dispersion. The slab is Mo64, with its lowest 32 atoms held, in a cell of 1.12 nm² by 25 Å, with a dipole correction. Its k-mesh is 2×2 shifted for structures and 3×3 for energies, which are extrapolated from a Gaussian smearing of 0.2 eV. Each energy had a search for lower electronic states. rev-vdW-DF2's also tested for a magnet, and the other methods have spin only where it found one. In a bond or a structure the slab's atoms are marked (s) and the layer's (l), and z is from the slab's highest atom under the layer alone. Atoms count as bonded within 1.22 times the sum of their covalent radii plus 0.1 Å, and hollows of different stacking aren't told apart. Wavenumbers are with the slab held still, so by the reduced mass the stretch of a bond to one of its atoms is too low, by up to about half where that atom is much the lighter. The layer is held still too, so the stretch of a heavy atom's bond to one of its light atoms can be several times too low. The layer's copies are spectators, and whatever the equation names is added to them. Every structure has that same count, which stay whole on the slab but are arranged anew, and its energy is taken against the layer alone, as its own search arranged it, which needn't be the lowest way. What is added can squeeze the spectators into the rest of a small cell, which can cost more than on a wide face at this coverage. Only a metal atom that is added, bare or in a complex, may bond to spectators, and not if one of its ligands is their like. Any other bond to one counts as another species, and so as another step. Whether such a layer would form, or last at a process's temperature, isn't tested here. Each reactant and product is at its lowest found, in a cell of its own with the whole layer.", "the_layer_alone_in_rev-vdW-DF2": {"copies_by_their_bonds": {"I to 3 Mo": 6}}, "search": "The learned potential PET-MAD began 18 scans and 40 guesses with the bonds half made, tried tops in 112 further arrangements of the spectators, and refined the lowest. DFT tried 3 of its lowest paths, and a lower one may exist. Moves between sites, of the spectators too, are taken to be faster than the step.", "known_errors": ["Against 15 barriers of small molecules on Ru, Rh, Ir and NiAl, derived from measurements (three are those of functionals that match molecular beams, one of them RPBE), the mean absolute error was 0.41 eV (46% of the mean size) in rev-vdW-DF2, 0.50 (55%) in r²SCAN+rVV10, 0.35 (39%) in optB88-vdW and 0.16 (18%) in RPBE. On average rev-vdW-DF2 put the 7 from the gas 0.56 eV (77%) too low, the 5 splittings on the surface 0.29 eV (31%) too low and the 3 recombinations 0.28 eV (22%) too high. In rev-vdW-DF2, 29 differences between them of over 0.2 eV (0.87 on average) were 58% off, and 86% had the right sign. So rev-vdW-DF2 missed our pass mark (0.2 eV and 25%, with differences under 50% off and 85% right in sign). RPBE met it. Trends between faces are barely tested. No measured case had a halogen, a precursor or a large ligand, or was on Mo or a silicide.", "That check is of clean faces. Among spectators only two values were checked, water's binding among O on Ru and CO's barrier to burning among O on Rh (with 0.44 of a layer, against the measured 0.5), and the mean absolute error was 0.18 eV (20% of the mean size) in rev-vdW-DF2, 0.33 (37%) in r²SCAN+rVV10, 0.18 (21%) in optB88-vdW and 0.27 (30%) in RPBE. These are too few for a pass.", "A lower arrangement may exist. A fragment that is no step's reactant has seldom had such a start.", "Of 161 random states and tops on covered faces, a search twice as long from another seed found one lower by over 0.1 eV for 29 (18%), by 1.12 eV at most, and only a higher one for 25. It found one for 1 of the 2 that had none.", "In 14 random cases with no spin in the narrower cells, VASP's r²SCAN+rVV10 gave the saddles' heights over their two ends within 0.008 eV of this program's on average (1.0% of their mean size), and 0.04 eV at worst."], "outcome": "The top is a saddle that was converged on DFT's forces, with a negative curvature along its mode. DFT relaxations from its two sides gave the structures before and after it. Those could stop at 0.05 eV/Å, so either may be a shelf and no true minimum.", "top_above_the_reactants_eV": {"covered": {"rev-vdW-DF2": 1.11, "r²SCAN+rVV10": 1.15, "optB88-vdW": 1.29, "RPBE": 1.45, "range": "0.34 eV, 27% of their mean size (0.18 eV without RPBE)"}, "clean": {"rev-vdW-DF2": 0.66, "r²SCAN+rVV10": 0.69, "optB88-vdW": 0.74, "RPBE": 0.78}}, "top_above_the_free_molecule_eV": {"covered": {"rev-vdW-DF2": 0.31, "r²SCAN+rVV10": 0.18, "optB88-vdW": 0.43, "RPBE": 1.57, "range": "1.39 eV, 223% of their mean size (0.25 eV without RPBE)", "signs": "agree"}, "clean": {"rev-vdW-DF2": -0.27, "r²SCAN+rVV10": -0.38, "optB88-vdW": -0.22, "RPBE": 0.65}}, "top_above_the_products_eV": {"covered": {"rev-vdW-DF2": 0.75, "r²SCAN+rVV10": 0.77, "optB88-vdW": 0.83, "RPBE": 0.62, "range": "0.21 eV, 28% of their mean size (0.08 eV without RPBE)"}, "clean": {"rev-vdW-DF2": 1.12, "r²SCAN+rVV10": 1.24, "optB88-vdW": 1.12, "RPBE": 1.01}}, "reaction_energy_eV": {"covered": {"rev-vdW-DF2": 0.36, "r²SCAN+rVV10": 0.38, "optB88-vdW": 0.46, "RPBE": 0.82, "range": "0.46 eV, 91% of their mean size (0.10 eV without RPBE)", "signs": "agree"}, "clean": {"rev-vdW-DF2": -0.47, "r²SCAN+rVV10": -0.54, "optB88-vdW": -0.39, "RPBE": -0.23}}, "rise_of_the_top_from_the_clean_face_eV": {"rev-vdW-DF2": 0.57, "r²SCAN+rVV10": 0.56, "optB88-vdW": 0.66, "RPBE": 0.92, "range": "0.36 eV, 53% of their mean size (0.10 eV without RPBE)", "signs": "agree"}, "rates": {"about": "By transition-state theory, at kT/h over the highest in free energy of the top and the two sides, with no tunnelling, diffusion or count of equivalent paths. Where two fragments meet, a constant is per site, and is to be multiplied by both coverages. The adsorbate's atoms vibrate harmonically on a rigid slab, with imaginary modes and those under 50 cm⁻¹ raised to that, which understates the entropy of what is loosely bound. They leave out the layer's own vibrations and the entropy of its arrangements.", "°C": [200, 300, 400], "forward": {"rev-vdW-DF2_zero_point_change_to_the_top_eV": -0.25, "rev-vdW-DF2_prefactor_over_the_top_at_300_°C_per_s": "1.1e+12", "log10_rate_constant_per_s": {"rev-vdW-DF2": [2.9, 4.5, 5.7], "r²SCAN+rVV10": [2.4, 4.1, 5.3], "optB88-vdW": [1.0, 2.9, 4.3], "RPBE": [-0.7, 1.5, 3.1], "range": [3.6, 3.0, 2.6], "range_without_RPBE": [1.9, 1.6, 1.4]}}, "backward": {"rev-vdW-DF2_zero_point_change_to_the_top_eV": -0.09, "rev-vdW-DF2_prefactor_over_the_top_at_300_°C_per_s": "1.9e+13", "log10_rate_constant_per_s": {"rev-vdW-DF2": [6.1, 7.5, 8.4], "r²SCAN+rVV10": [5.9, 7.3, 8.2], "optB88-vdW": [5.3, 6.8, 7.8], "RPBE": [7.5, 8.6, 9.3], "range": [2.2, 1.8, 1.5], "range_without_RPBE": [0.8, 0.7, 0.6]}}, "from_the_gas": {"about": "Of an ideal gas that is trapped at every collision, and then either leaves or takes this step, on 15 sites a nm². It assumes a free way to where the path begins, which may be a ready hole in the layer, so the real chance may be orders of magnitude lower.", "collisions_per_site_and_s_at_10_Pa": [12000.0, 11000.0, 10000.0], "log10_chance_per_collision_if_the_way_in_is_free": {"rev-vdW-DF2": [-6.0, -5.6, -5.4], "r²SCAN+rVV10": [-4.6, -4.5, -4.4], "optB88-vdW": [-7.3, -6.8, -6.3], "RPBE": [-19.4, -16.7, -14.8], "range": [14.8, 12.2, 10.4], "range_without_RPBE": [2.7, 2.3, 1.9]}}}, "in_rev-vdW-DF2": {"apart": {"CH3CH2OH*": "O to 1 Mo", "CH3CHOH*": "C to 2 Mo; H to 1 Mo; O to 1 Mo", "H*": "H to 3 Mo"}, "along_the_path": {"before": {"eV_against_the_top_on_the_structures_mesh": -0.61, "parting_C5–H6_Å": 1.13, "bonded": "no bond to the slab"}, "top": {"eV_against_the_top_on_the_structures_mesh": 0.0, "parting_C5–H6_Å": 1.69, "bonded": "C to 1 Mo; H to 2 Mo; H to 1 Mo"}, "after": {"eV_against_the_top_on_the_structures_mesh": -0.16, "parting_C5–H6_Å": 2.3, "bonded": "C to 1 Mo; H to 3 Mo; H to 1 Mo"}}, "at_the_top": {"bonds_to_the_slab_Å": {"C5–Mo(s)": [2.27], "H6–Mo(s)": [1.83, 2.14], "H7–Mo(s)": [1.98]}, "own_bonds_Å": {"C1–H2": 1.1, "C1–H3": 1.09, "C1–H4": 1.1, "C1–C5": 1.5, "C5–H7": 1.2, "C5–O8": 1.36, "O8–H9": 0.99}, "bader_charge_e": -0.33, "bader_charges_e": {"C1": 0.03, "H2": 0.02, "H3": 0.02, "H4": 0.02, "C5": 0.4, "H6": -0.22, "H7": -0.03, "O8": -1.08, "H9": 0.52}, "work_function_eV": {"the_layer_alone": 4.17, "with_it": 4.04}, "wavenumbers_cm-1": "775i 113 124 140 207 211 229 424 451 480 578 897 940 988 1020 1133 1264 1323 1348 1410 1412 1574 1947 2925 2989 3069 3237", "to_the_nearest_spectators_Å": ["H9–I(l) 2.76", "H3–I(l) 2.85", "H2–I(l) 3.08"], "structure_Å": "C1 0.00 0.00 3.37; H2 -0.93 0.26 3.89; H3 0.43 0.90 2.91; H4 0.70 -0.40 4.12; C5 -0.28 -1.06 2.35; H6 -1.49 -0.48 1.33; H7 0.72 -1.35 1.76; O8 -0.83 -2.13 2.98; H9 -0.95 -2.86 2.31; Mo(s) -0.25 -1.00 0.08; Mo(s) -2.99 -1.03 -0.11; I(l) -2.14 -5.35 2.32; I(l) 1.63 3.42 2.32; I(l) -2.54 2.32 2.24"}}, "notes": ["In RPBE the reactant lies above the free molecule at this structure, so barriers and rates from that state mean little there."], "run_times": ["a search for a fragment's layers with the learned potential PET-MAD (74 atoms): 528 s on 16 vCPUs (AMD EPYC).", "anneals by molecular dynamics, and relaxations with a learned potential, and not DFT (70 atoms): 91 s on one shared H100.", "relaxations with a learned potential, and not DFT (70 atoms): 1 s on one shared H100.", "rev-vdW-DF2 relaxation of a slab in our DFT code, 4 runs (70 atoms): 46 to 75 s each on 16 vCPUs (AMD EPYC).", "rev-vdW-DF2 single point on a slab in our DFT code, with a search for lower electronic states, 4 runs (70 to 79 atoms): 30 to 402 s each on 16 vCPUs (AMD EPYC).", "a search for a fragment's poses with the learned potential PET-MAD (73 atoms): 307 s on 16 vCPUs (AMD EPYC).", "a search for a step's saddles with the learned potential PET-MAD, 2 runs (73 to 79 atoms): 495 to 1,749 s each on 16 vCPUs (AMD EPYC, Intel Xeon).", "a search for a fragment's poses among spectators with the learned potential PET-MAD (79 atoms): 297 s on 16 vCPUs (Intel Xeon).", "rev-vdW-DF2 search for a saddle and its ends in our DFT code, with the learned potential PET-MAD choosing the steps (79 atoms): 1,175 s on 16 vCPUs (AMD EPYC).", "r²SCAN+rVV10 single point on a slab in our DFT code, with a search for lower electronic states, 2 runs (70 to 79 atoms): 285 to 316 s each on 16 vCPUs (AMD EPYC, Intel Xeon).", "optB88-vdW single point on a slab in our DFT code, with a search for lower electronic states, 2 runs (70 to 79 atoms): 61 to 159 s each on 16 vCPUs (AMD EPYC, Intel Xeon).", "RPBE single point on a slab in our DFT code, with a search for lower electronic states, 2 runs (70 to 79 atoms): 52 to 58 s each on 16 vCPUs (AMD EPYC, Intel Xeon).", "rev-vdW-DF2 force constants of an adsorbate by finite differences in our DFT code, 2 runs (79 atoms): 876 to 928 s each on 16 vCPUs (Intel Xeon)."]}